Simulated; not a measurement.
{"formula": "SrAlTaO5", "space_group": "C2/c", "property": "large polarons", "method": {"name": "r²SCAN, by Fröhlich's model and Feynman's solution of it, from the band masses, the Born charges and the vibrations at Γ", "program": "dft", "known_error": "In our tests on six simple semiconductors and halides, the electrons' coupling lay within 20% of the value that follows from measurements in five (listed by Devreese, arXiv:cond-mat/0004497) and was half of it in CuCl (whose measured phonon we took from memory), and holes, edges of d or f bands and compounds of Pb, Bi or Po weren't tested."}, "notes": ["Spin–orbit coupling is left out. Where an edge is made of the levels of Ta, other than s levels, it can change that carrier's mass severalfold, and the other values change with the mass.", "Masses are in electron masses, at the polar phonons' energy from each band edge, and α is the Fröhlich coupling. The model leaves out short-range forces, which can trap a carrier whatever its α.", "Here k is in the reciprocal vectors of the cell that is given.", "The remaining notes are on the crystal's structure and ground state.", "In a wide-gap oxide of Ti, V, Nb, Ta, Mo or W, the gap in r²SCAN is typically 0 to 15% below the measured edge of absorption, by our tests."], "caution": "Some of these results are doubtful; see the notes after them.", "values": {"electron_frohlich_coupling": null, "electron_polaron_binding_meV": null, "electron_polaron_mass_m_e": null, "hole_frohlich_coupling": 5.09, "hole_polaron_binding_meV": 389, "hole_polaron_mass_m_e": null, "mean_longitudinal_polar_phonon_meV": 71}, "structure": {"cell": {"a": 6.876, "b": 9.124, "c": 7.438, "beta": 114.41}, "sites": [["Sr", "4e", 0, 0.3315, 0.25], ["Al", "4e", 0, 0.6861, 0.25], ["Ta", "4a", 0, 0, 0], ["O", "4e", 0, 0.0642, 0.25], ["O", "8f", 0.0937, 0.2027, 0.6068], ["O", "8f", 0.1979, 0.4357, 0.9059]], "relaxed_in": "r²SCAN", "starting_structure": "a calculated one from the Alexandria database"}, "ground_state": {"method": "r²SCAN", "program": "dft", "energy_above_hull_meV_per_atom": 9, "magnetic_order": "none"}, "notes_on_the_results": {"notes": ["ε∞ is 3.65 and ε₀ is 19.6, and 1/ε∞ − 1/ε₀, as a mean over directions, is 0.218. The longitudinal polar modes that screen most lie between 31 and 106 meV. One mean stands for them only roughly.", "Electrons, at Γ: the conductivity mass is 1.2, and α uses ⟨√m⟩² = 1.8. Summed over the polar modes, α is 4.11, and with a mean phonon of 72 meV the length √(ħ/2mω) is 5.4 Å. The polaron is bound by 313 meV, and its mass is 9.1. With the band's anisotropy, the coupling is taken to add to the polaron's mass as α = 6.10 would in a round band. By direction and band, the masses run from about 0.51 to 5.2 or more, so one mass stands for them only roughly. The polaron's mass is unsure, since at so strong a coupling it rises steeply with any error in α, and the carrier may trap itself. None of these numbers for the electrons counts as a value, since in r²SCAN another valley at the zone-boundary point k = (0, 1, 0), or a flat stretch of the band, lies within 0.05 eV of their edge, and the model leaves that out.", "Holes, at a point near k = (0.4, 0, −0.15): the conductivity mass is 2.4, and α uses ⟨√m⟩² = 2.7. Summed over the polar modes, α is 5.09, and with a mean phonon of 71 meV the length √(ħ/2mω) is 4.5 Å. The polaron is bound by 389 meV, and its mass is 14. With the band's anisotropy, the coupling is taken to add to the polaron's mass as α = 5.69 would in a round band. By direction and band, the masses run from about 1.6 to 5.8 or more, so one mass stands for them only roughly. The polaron's mass counts as no value, since at so strong a coupling it rises steeply with any error in α, and the carrier may trap itself."]}, "run_times": {"this_property": ["r²SCAN DFPT Γ-point phonons, permittivity and Born charges with their ground state (16 atoms, 45 k-points, further k-points of its own for the field's response): 2.1 min on 4 vCPUs (Intel Xeon Platinum 8488C).", "r²SCAN single point with band energies, 2 runs (16 atoms, 45 k-points): 5 s (bands at 105 k-points) and 9 s (bands at 197 k-points) on 16 vCPUs (AMD EPYC).", "r²SCAN single point with band energies, 4 runs (16 atoms, 45 k-points): from 10 s (bands at 1 k-point) to 13 s (bands at 14 k-points) on 4 vCPUs (Intel Xeon), summing to 46 s.", "Together these used 15 vCPU-minutes."]}}